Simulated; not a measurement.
{"formula": "RuIrO4", "space_group": "Cmmm", "property": "electron–phonon coupling and superconductivity", "method": {"name": "An attempt at harmonic phonons and their coupling to the electrons by linear response in r²SCAN, without spin–orbit coupling, and then at the isotropic Eliashberg equations, with an assumed μ* of 0.13, the conventional value (arXiv:cond-mat/9604124), which we take at the phonons' root mean square energy", "program": "dft", "known_error": "In our tests on 39 superconductors it gave 0.3 to 5.5 times the measured transition temperature, and typically 1.3 times, on 20 its λ was typically 1.5 times the value inferred from experiment, and a few metals that hardly superconduct, or don't, got transitions of up to 12 K."}, "notes": ["With an eighth of the points on the mesh for the Fermi surface, λ comes out within 1%. The full mesh's density of states is within 3% of the converged one. The phonons' own mesh wasn't refined. At q = (0, 0, 0.5), q = (0.5, 0.5, 0) and q = (1, 0, 0.5) in the reciprocal axes of the cell that is given, where a distortion would double the primitive cell, the phonons are merely interpolated, so an instability there could be missed.", "Spin–orbit coupling is left out, which may matter with Ir.", "The remaining notes are on the crystal's structure and ground state.", "Without a U, r²SCAN can turn an insulating oxide or halide with moments into a metal.", "The magnetic orders were compared without spin–orbit coupling, which is strong on Ru, and can change which is lowest.", "r²SCAN can give a metal moments that are too large, or that the real one lacks, and can choose the wrong order."], "caution": "Some of these results are doubtful; see the notes after them.", "values": {"electron_phonon_coupling_lambda": null, "superconducting_temperature_K": null}, "structure": {"cell": {"a": 6.348, "b": 6.344, "c": 3.137}, "sites": [["Ru", "2a", 0, 0, 0], ["Ir", "2c", 0.5, 0, 0.5], ["O", "4h", 0.1919, 0, 0.5], ["O", "4i", 0, 0.307, 0]], "relaxed_in": "r²SCAN", "starting_structure": "a calculated one from the Open Quantum Materials Database"}, "ground_state": {"method": "r²SCAN", "program": "dft", "energy_above_hull_meV_per_atom": 0, "magnetic_order": "antiferromagnetic"}, "notes_on_the_results": {"notes": ["No value is given. The ground state has moments, which a run in PBEsol didn't keep, and this calculation is of the crystal without them.", "The run's numbers follow all the same. They may be far off.", "The DFT code relaxed the crystal again in r²SCAN, where its volume is 0.3% smaller. Linear response gave its harmonic phonons and their coupling to the electrons, on a mesh that stands for a supercell 11 Å wide. The electrons' smearing of 0.4 eV, with which the phonons were calculated, can hide a weak charge-density wave. For the sums over the Fermi surface, the phonons and their coupling were interpolated onto a much denser mesh.", "Coupling: λ = 0.20, with 0.47 states per eV per atom at r²SCAN's Fermi level. The density of states is averaged over much less than 0.1 eV, and a mean over that range differs from it. The phonons that couple have a logarithmic mean of 49.6 meV and a root mean square of 62.3 meV, so λ⟨ω²⟩ = 790 meV². That product goes inversely as the mass of the atoms that move, so it weighs light atoms most, and compares the strength of scattering only between crystals of like masses. The highest phonon is 93.1 meV.", "Phonons under 64.9 meV give half of λ. By wavevector, the 41% of the zone that couples most strongly gives half. The three lowest of the 18 branches give 17%. By the atoms that move, Ru gives 0.03, Ir gives 0.03 and O gives 0.14.", "Transition: the isotropic Eliashberg equations give none down to 0.1 K with an assumed repulsion of μ* = 0.13, or even 0.10.", "The coupling makes the electrons 1 + λ = 1.20 times as heavy, and with that their heat capacity over the temperature is γ = 8.03 mJ/(mol K²) per formula unit. The bands alone give a plasma energy of E = 3.5 eV and a Fermi speed of v = 0.32 × 10⁶ m/s, in the mean over directions. With no isotropic transition, no gap, penetration depth or coherence length is given."]}, "run_times": {"this_property": ["r²SCAN single point, 2 runs (6 atoms): 5 s (144 k-points) and 15 s (1,440 k-points) on 4 vCPUs (AMD EPYC).", "r²SCAN relaxation (6 atoms, 600 k-points, 6 steps): 13 s on 4 vCPUs (AMD EPYC).", "r²SCAN DFPT electron–phonon coupling with its ground state, Boltzmann resistivity and Eliashberg equations (6 atoms, 648 k-points, 24-point q-mesh, 12,288-point fine k- and q-mesh): 89 min on 60 vCPUs (Intel Xeon).", "Together these used 89 vCPU-hours."]}}